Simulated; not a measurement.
{"formula": "Ca2YbCu2O4Br2", "space_group": "I4/mmm", "property": "a calculation that gave no result", "of": {"calculation": "the spins' linear response", "settings": {"transition": "Néel", "functional": "r2SCAN"}}, "method": {"name": "the spins' linear response, for the crystal as relaxed in r²SCAN+U+rVV10 (U = 3 eV on Cu)", "program": "dft"}, "notes": ["The remaining notes are on the crystal's structure and ground state.", "r²SCAN binds trivalent Yb too weakly, by about 0.6 eV for each Yb atom beyond its usual error, and divalent YbCl₂ by 0.4, in our tests against measurement. It also puts Yb's filled 4f levels too high, which narrows the gap of a compound of divalent Yb or closes it.", "r²SCAN+U+rVV10 can choose the wrong magnetic order, or give one to a crystal that really has none."], "caution": "The crystal's structure or ground state is in some doubt; see the notes after the results.", "structure": {"cell": {"a": 3.882, "c": 22.934}, "sites": [["Ca", "4e", 0, 0, 0.1338], ["Yb", "2a", 0, 0, 0], ["Cu", "4e", 0, 0, 0.4362], ["O", "8g", 0, 0.5, 0.065], ["Br", "4e", 0, 0, 0.3068]], "relaxed_in": "r²SCAN+U+rVV10 (U = 3 eV on Cu)", "starting_structure": "a calculated one from the Open Quantum Materials Database"}, "ground_state": {"method": "r²SCAN+U+rVV10", "program": "dft", "energy_above_hull_meV_per_atom": 79, "magnetic_order": "antiferromagnetic"}, "notes_on_the_results": {"notes": ["The calculation in r²SCAN gave no ordering temperature. The response leaves out the U with which the crystal was relaxed. The response couldn't be completed, as happens where a moment dies on the finer mesh or the state is unstable, so there are no values.", "The remaining notes are on the crystal's structure and ground state.", "The crystal comes out as a metal with its U, which suits insulators: a U favours moments, and an order of charges or orbitals that would open a gap can be missed."]}, "run_times": {"this_calculation": ["r²SCAN single point (22 atoms, 60 k-points, spin-polarised, light settings): 59 s on 16 vCPUs (Intel Xeon).", "r²SCAN single point with exchange couplings, stopped by an error (22 atoms, 405 k-points, spin-polarised): 69 min on 32 vCPUs (Intel Xeon).", "Together these used 37 vCPU-hours."]}}